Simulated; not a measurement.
{"material": "amorphous As₃₈Ge₁₃Se₄₉", "family": "selector and phase-change alloys", "design": {"base": "Se", "second": "As", "second_percent": 38, "third": "Ge", "third_percent": 13, "fourth": null, "fourth_percent": 0}, "nominal_atomic_percent": {"As": 38.0, "Ge": 13.0, "Se": 49.0}, "method": "One cell of this glass, which learned potentials quenched from the melt and DFT then relaxed. One cell's values scatter about the glass's. The melts were cooled under a load, which was chosen to bring six trial glasses near their measured densities. So fast a quench leaves more disorder than a real glass has, and the composition may really crystallise or unmix. VASP then calculated the cells in r²SCAN+rVV10 at one k-point, without spin. A cell counts as relaxed if no force is over 0.15 eV/Å. A learned potential proposes how the ions follow a strain or a field, and directions in which it slides are pinned. That can leave one cell's modulus a fifth too high. The moduli are Voigt's averages, an upper bound. Neighbours are counted within 0.4 Å of the sum of their covalent radii but not across four-membered rings, and their means are over the atoms. The mean bond length averages each kind of bond's median. The formation energy is from the elements' crystals and molecules, whose runs had their own cutoff and k-meshes, with no correction. The electrons' responses are plain r²SCAN's. The spectrum is of independent electrons on a finer mesh, with the empty bands raised by HSE06's shift. Tauc's line is fitted where α is 100,000 to 400,000 per cm. The index is at 1550 nm, from that spectrum alone. The index leaves out the defects' absorption, below the Tauc gap or under 0.25 eV in r²SCAN. A nearly gapless cell's index can be a fifth from the others'.", "check_against_measurements": {"summary": "Against measurements on chalcogenide films and glasses, this method's mean error, and its root-mean-square error in a change, were: density 3% low and 4% (32 cases, and 1 with no value); Young's modulus 14% low and 20% (32 cases); index 7% high and 11% (18 cases); dielectric constant κ 4% high and 24% (8 cases, and 2 with no value); Tauc gap 22% low and 29% (27 cases). Over amorphous materials of all sorts, they were 1% high and 2% for 50 bond lengths, and 1% high and 13% for 53 coordination numbers. Between like materials the Tauc gap did no better than predicting no change. There were too few cases to judge dielectric constant κ. No formation energy or thermal conductivity was compared.", "properties": {"density": {"bar": "met", "least_change_taken_as_resolved": "10%"}, "Young's modulus": {"bar": "missed, with an error in a change of 20%, against a bar of 13% and 44% for predicting no change", "least_change_taken_as_resolved": "22%"}, "refractive index": {"bar": "missed, with an error in a change of 11%, against a bar of 3.5% and 22% for predicting no change", "least_change_taken_as_resolved": "13%"}, "mean bond length": {"bar": "missed, with an error in a change of 2.7% among films, against a bar of 2% and 22% for predicting no change", "least_change_taken_as_resolved": "4%"}, "mean coordination number": {"bar": "missed, with an error in a change of 13% (15% among films), against a bar of 10% and 69% for predicting no change", "least_change_taken_as_resolved": "17%"}}, "failed": {"Tauc gap, between like materials": "an error in a change of 29%, against a bar of 9% and 24% for predicting no change"}}, "atoms_in_the_cell": {"As": 38, "Ge": 13, "Se": 49}, "density_g_per_cm3": 4.352, "youngs_modulus_gpa": 14.542, "mean_coordination": 2.64, "mean_bond_length_angstrom": 2.423, "formation_energy_ev_per_atom": -0.073, "static_dielectric_constant": 11.296, "refractive_index": 2.836, "tauc_gap_ev": 1.457, "bulk_modulus_gpa": 13.855, "shear_modulus_gpa": 5.487, "electronic_dielectric_constant": 7.561, "hse06_gap_between_levels_at_gamma_ev": 1.076, "failures": [], "structure_from_the_learned_potential": {"cubic_cell_side_angstrom": 14.192, "positions_angstrom": {"As": [[1.47, 5.224, 0.319], [7.95, 1.84, 10.527], [11.009, 12.447, 4.269], [7.41, 0.802, 8.267], [13.578, 5.756, 6.8], [4.074, 10.288, 3.444], [9.133, 13.494, 5.357], [10.043, 12.094, 2.026], [9.882, 1.669, 5.165], [13.856, 14.024, 7.085], [4.686, 2.269, 6.596], [12.154, 3.875, 0.916], [12.712, 3.138, 12.837], [2.408, 13.146, 0.062], [9.148, 8.344, 10.342], [10.394, 10.164, 4.914], [13.102, 10.181, 12.471], [7.309, 4.263, 5.184], [5.432, 7.391, 10.226], [12.465, 0.731, 3.067], [3.872, 12.738, 3.145], [6.65, 1.868, 5.145], [5.251, 10.785, 5.587], [1.389, 7.256, 6.747], [4.42, 2.427, 10.86], [6.877, 9.354, 9.824], [11.253, 0.038, 8.916], [1.344, 10.393, 12.057], [13.427, 5.975, 0.949], [2.387, 1.619, 12.104], [1.874, 6.927, 9.153], [10.159, 1.657, 2.67], [9.315, 13.899, 10.509], [5.707, 6.357, 7.995], [7.877, 12.648, 8.978], [1.41, 7.86, 12.133], [6.17, 1.0, 12.001], [5.987, 8.333, 1.842]], "Ge": [[11.904, 4.519, 9.691], [8.48, 5.28, 8.828], [11.889, 7.358, 3.577], [0.737, 3.869, 7.855], [4.275, 3.789, 3.317], [2.93, 1.212, 5.056], [8.92, 6.576, 3.404], [1.504, 10.789, 5.944], [4.858, 3.494, 14.003], [11.414, 13.733, 13.216], [7.532, 9.17, 13.433], [9.882, 12.67, 7.544], [12.83, 12.66, 9.999]], "Se": [[10.397, 7.305, 1.702], [10.211, 3.802, 8.18], [3.054, 13.437, 11.977], [13.818, 6.04, 3.336], [8.751, 14.094, 1.861], [6.208, 10.364, 11.889], [2.269, 7.544, 0.138], [7.206, 10.343, 1.247], [9.724, 9.048, 12.564], [2.963, 2.116, 0.192], [12.264, 1.988, 5.214], [13.199, 7.772, 12.312], [5.082, 0.344, 8.04], [10.529, 1.666, 13.192], [4.656, 12.921, 0.894], [10.431, 6.534, 5.256], [3.625, 8.593, 9.094], [1.485, 1.604, 7.141], [0.763, 4.723, 12.337], [12.55, 9.572, 4.053], [13.72, 2.198, 1.622], [7.147, 8.032, 3.969], [13.581, 2.866, 9.559], [5.519, 1.779, 3.042], [4.604, 4.534, 11.922], [2.098, 3.286, 3.941], [5.058, 5.123, 5.086], [12.332, 10.356, 10.185], [3.477, 11.675, 6.94], [6.478, 4.081, 8.558], [8.388, 6.154, 11.024], [6.996, 7.002, 0.031], [10.743, 10.451, 7.304], [6.002, 12.683, 4.273], [7.965, 7.16, 7.449], [0.294, 9.309, 7.383], [1.926, 9.501, 3.989], [0.721, 12.781, 8.849], [0.189, 12.655, 5.169], [2.819, 4.702, 8.723], [1.756, 10.796, 0.177], [12.728, 6.589, 8.89], [6.912, 2.328, 13.868], [12.151, 12.676, 1.014], [9.694, 12.361, 12.261], [11.169, 4.744, 11.909], [13.497, 13.639, 12.057], [4.712, 5.18, 1.457], [8.094, 4.416, 2.926]]}}, "structure_relaxed_by_dft": {"cubic_cell_side_angstrom": 14.298, "positions_angstrom": {"As": [[1.361, 5.255, 0.406], [8.051, 1.917, 10.573], [11.119, 12.562, 4.331], [7.465, 0.827, 8.32], [13.763, 5.78, 6.725], [4.164, 10.374, 3.508], [9.271, 13.64, 5.47], [9.973, 12.272, 2.137], [9.99, 1.735, 5.244], [14.022, 14.21, 7.24], [4.709, 2.367, 6.73], [12.19, 3.911, 0.748], [12.94, 3.271, 12.787], [2.493, 13.198, 0.008], [9.172, 8.399, 10.476], [10.457, 10.279, 4.98], [13.324, 10.178, 12.562], [7.244, 4.33, 5.243], [5.447, 7.415, 10.365], [12.574, 0.817, 3.056], [3.976, 12.828, 3.161], [6.639, 1.913, 5.234], [5.309, 10.9, 5.654], [1.436, 7.377, 6.704], [4.483, 2.467, 10.893], [6.888, 9.407, 9.982], [11.402, 0.056, 9.06], [1.453, 10.377, 12.053], [13.397, 6.066, 0.898], [2.447, 1.593, 12.12], [1.906, 7.078, 9.116], [10.266, 1.771, 2.746], [9.435, 14.09, 10.632], [5.687, 6.374, 8.13], [8.003, 12.829, 9.074], [1.58, 7.822, 12.214], [6.263, 1.037, 12.036], [5.944, 8.306, 1.898]], "Ge": [[12.01, 4.596, 9.657], [8.527, 5.36, 8.911], [11.878, 7.373, 3.62], [0.772, 3.899, 7.865], [4.203, 3.742, 3.353], [3.011, 1.17, 5.155], [8.893, 6.612, 3.466], [1.552, 10.945, 5.986], [4.848, 3.489, 14.1], [11.421, 13.796, 13.328], [7.58, 9.155, 13.601], [10.028, 12.806, 7.65], [12.939, 12.754, 10.156]], "Se": [[10.365, 7.35, 1.756], [10.287, 3.963, 8.152], [3.166, 13.525, 12.048], [13.749, 5.982, 3.292], [8.803, 0.046, 1.939], [6.241, 10.373, 12.066], [2.234, 7.527, 0.213], [7.246, 10.279, 1.342], [9.773, 9.088, 12.691], [2.924, 2.125, 0.116], [12.368, 2.054, 5.235], [13.47, 7.768, 12.219], [5.148, 0.344, 8.106], [10.594, 1.624, 13.17], [4.736, 12.991, 0.901], [10.398, 6.605, 5.321], [3.828, 8.593, 8.92], [1.614, 1.62, 7.291], [0.793, 4.698, 12.443], [12.604, 9.571, 4.137], [13.77, 2.282, 1.558], [7.058, 7.981, 4.063], [13.661, 2.901, 9.529], [5.516, 1.759, 3.121], [4.623, 4.548, 12.015], [2.032, 3.12, 3.905], [4.947, 5.105, 5.128], [12.459, 10.446, 10.298], [3.512, 11.823, 6.985], [6.589, 4.061, 8.611], [8.406, 6.199, 11.141], [6.975, 6.992, 0.074], [10.874, 10.586, 7.372], [6.113, 12.759, 4.313], [7.936, 7.248, 7.551], [0.359, 9.439, 7.425], [1.943, 9.708, 3.991], [0.723, 12.899, 8.978], [0.272, 12.88, 5.308], [2.783, 4.802, 8.842], [2.074, 10.798, 0.008], [12.976, 6.614, 8.84], [6.927, 2.346, 13.949], [12.079, 12.738, 1.054], [9.718, 12.442, 12.298], [11.297, 4.809, 11.874], [13.581, 13.602, 12.277], [4.654, 5.137, 1.492], [8.058, 4.439, 2.985]]}}, "run_times": ["melt and quench on a learned NEP in LAMMPS, and an anneal on PET-MAD-S 1.6, 6 runs (100 atoms): 916 to 1,405 s each on 4 vCPUs (AMD EPYC).", "r²SCAN+rVV10 relaxation in VASP, 6 runs (100 atoms): 507 to 1,297 s each on 16 vCPUs (AMD EPYC).", "r²SCAN response to a field in VASP, 4 runs (100 atoms): 1,779 to 2,927 s each on 16 vCPUs (AMD EPYC).", "r²SCAN+rVV10 force constants in VASP, 4 runs (100 atoms): 443 to 632 s each on 16 vCPUs (AMD EPYC, Intel Xeon).", "r²SCAN+rVV10 elastic constants in VASP, 6 runs (100 atoms): 729 to 986 s each on 16 vCPUs (AMD EPYC, Intel Xeon).", "HSE06 levels in VASP, 4 runs (100 atoms): 182 to 375 s each on 16 vCPUs (AMD EPYC).", "r²SCAN optical spectrum in VASP, 4 runs (100 atoms): 361 to 539 s each on 16 vCPUs (AMD EPYC, Intel Xeon)."]}